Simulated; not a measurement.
{"formula": "Ti5MoMn6", "space_group": "Immm", "property": "magnetic moments under pressure", "method": {"name": "r²SCAN, from cells of slightly less and more volume with the shape and atoms relaxed, at 0 K", "program": "dft", "known_error": "In our tests of r²SCAN on three strongly magnetic metals, the net moment's fall with pressure was within 12% of the measured one in two of them, but three times too small in YFe₂, and in 29 crystals whose d ln m/d ln V was 1 or more, another meta-GGA found no magnetic order in half, and typically differed by a factor of two in the rest."}, "notes": ["r²SCAN can give V, Cr or Mn moments that are too large, or that the real metal lacks, and may then make it far too soft. In one test, on ten metals in which a third or more of the atoms were of those elements and had at least 1 μB, three bulk moduli were 24 to 43% below the measured ones, and the rest within 18%.", "The remaining notes are on the crystal's structure and ground state.", "r²SCAN can give a metal moments that are too large, or that the real one lacks, and can choose the wrong order."], "values": {"log_moment_slope_with_log_volume": 6.0, "hydrostatic_bulk_modulus_GPa": 135}, "structure": {"cell": {"a": 4.229, "b": 5.98, "c": 12.669}, "sites": [["Ti", "2a", 0, 0, 0], ["Ti", "4i", 0, 0, 0.3304], ["Ti", "4j", 0.5, 0, 0.166], ["Mo", "2d", 0.5, 0, 0.5], ["Mn", "4h", 0, 0.2443, 0.5], ["Mn", "8l", 0, 0.253, 0.1642]], "relaxed_in": "r²SCAN", "starting_structure": "a guess, made by putting other elements into another crystal's structure, and relaxing or resizing it with learned potentials"}, "ground_state": {"method": "r²SCAN", "program": "dft", "energy_above_hull_meV_per_atom": 39, "magnetic_order": "ferrimagnetic"}, "notes_on_the_results": {"notes": ["With 2% less and more volume (steps of 0.02 in ln V), and the shape and atoms relaxed, in the same magnetic order, the pressure changes by +3.02 and −2.39 GPa, which is a bulk modulus of 135 GPa. Each 1% of volume changes a by 0.30%, b by 0.38% and c by 0.33%.", "The integral of the spin density's size, which is 1.11 μB per atom, changes by −10.68% when squeezed and by +13.30% when stretched, so d ln m/d ln V is 6.00. The net moment changes by −0.162 and +0.217 μB per formula unit."]}, "run_times": {"this_property": ["r²SCAN relaxation in a fixed cell, 6 runs (12 atoms, 540 k-points, spin-polarised): from 33 s (3 steps) to 57 s (4 steps) on 16 vCPUs, summing to 4.6 min."]}}